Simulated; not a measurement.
{"formula": "PdGeS3", "space_group": "C2/m", "property": "orbital make-up of the electronic states", "method": {"name": "r²SCAN+rVV10, with Löwdin's projections of the states", "program": "our DFT code", "known_error": "In our tests on 61 crystals, our DFT code and VASP agreed within 0.05 eV on a centre and 1 point on a share nine times in ten, but another choice of orbitals often changes a share by 10 to 60% of itself, and typically moves a centre by 0.1 eV, or by 0.3 for an early metal's d and 0.7 for a metal's p."}, "notes": ["Our DFT code projects the states on free atoms' orbitals, made orthogonal by Löwdin's method, and our own script averages over energy, so counts and shares are approximate.", "A shell's centre is the mean energy of the middle 80% of its filled states, over all its element's atoms, and its marks are the means around their 10% and 90% points. Its count includes its share of the bonds, so a formally empty shell has one too.", "Energies are from the valence-band top, and states are counted down to −12 eV, or −17 for Ge 4s, Ge 4p and S 3p. A shell may have gaps between its marks, so its centre is a mean and needn't be a level. Weight in a distant band can pull a mark far out, and the centre too.", "The shares of the highest filled and the lowest empty state are means over any states that are degenerate with them. Those within 0.3 eV can differ, since a flatter band nearby can outweigh that state.", "The rest of the states lies in shells that aren't named, such as most elements' outer s, or in no orbital, as between the atoms. Most metals' empty p shells aren't projected on, so their neighbours' counts and shares take in part of that weight.", "The remaining notes are on the crystal's structure and ground state.", "The gap in r²SCAN+rVV10 is typically 20 to 30% too narrow, by our tests."], "values": {"filled_shells": {"Pd 4d": {"electrons_per_atom": 8.9, "centre_eV": -2.39, "lower_mark_eV": -5.0, "upper_mark_eV": -0.7}, "Ge 4s": {"electrons_per_atom": 1.2, "centre_eV": -10.19, "lower_mark_eV": -14.8, "upper_mark_eV": -5.7}, "Ge 4p": {"electrons_per_atom": 2.2, "centre_eV": null, "lower_mark_eV": null, "upper_mark_eV": -2.3}, "S 3p": {"electrons_per_atom": 4.4, "centre_eV": -3.02, "lower_mark_eV": -6.1, "upper_mark_eV": -0.8}}, "shares_within_0.3_eV_of_the_valence_band_top_percent": {"S 3p": 47, "Pd 4d": 45, "Ge 4p": 1, "the rest": 7}, "shares_within_0.3_eV_of_the_conduction_band_bottom_percent": {"S 3p": 52, "Pd 4d": 34, "Ge 4p": 5, "the rest": 9}, "shares_of_the_highest_filled_state_percent": {"S 3p": 59, "Pd 4d": 36, "the rest": 4}, "shares_of_the_lowest_empty_state_percent": {"S 3p": 45, "Pd 4d": 36, "Ge 4p": 7, "the rest": 11}}, "structure": {"cell": {"a": 14.185, "b": 3.462, "c": 9.102, "beta": 106.76}, "sites": [["Pd", "4i", 0.1137, 0, 0.4724], ["Ge", "4i", 0.4145, 0, 0.1917], ["S", "4i", 0.1289, 0, 0.9679], ["S", "4i", 0.3227, 0, 0.3543], ["S", "4i", 0.4221, 0, 0.7073]], "relaxed_in": "r²SCAN+rVV10", "starting_structure": "a calculated one from the Materials Project"}, "ground_state": {"method": "r²SCAN+rVV10", "program": "our DFT code", "energy_above_hull_meV_per_atom": 0, "magnetic_order": "none"}, "notes_on_the_results": {"notes": ["Part of Ge 4p lies far down, among the s bands, which pull its lower mark down to −13.3 eV, and can pull its centre too, which comes out at −6.51 eV, so neither is given as a value."]}, "run_times": {"this_property": ["Our DFT code, r²SCAN+rVV10 single point with density of states (10 atoms, 192 k-points, 2,023-point k-mesh for the density of states): 51 s on 16 vCPUs (AMD EPYC)."]}}